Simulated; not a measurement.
{"formula": "Tb2Ni5C3", "space_group": "P4/mbm", "property": "relaxed structure and formation energy", "method": {"name": "r²SCAN", "program": "our DFT code", "known_error": "On compounds of trivalent lanthanides with 4f in the core in our tests, it missed measured volumes by 1.5% and five formation enthalpies by 0.1 eV per atom on average. Its competing phases and elements may have used any of our builds. Put on one zero, their energies agreed within 0.13 meV per atom in nine of ten, but about one magnetic run in fifty ended in another state."}, "notes": ["A learned potential took the relaxation's first steps, and DFT finished it. No distortion of lower symmetry was looked for, except any that an order of spins or orbitals brings, so the crystal may be unstable against one.", "The hull is built from a list of measured and predicted phases of these elements, in the same method. Most of those were relaxed by a learned potential and then loosely by DFT, which in a few left the potential's cell as it was.", "The states at the Fermi level are averaged over about 0.1 eV.", "A label such as Ni1 counts that element's sites, in the structure's order.", "Our list of phases has no other structure of this formula, so none was compared.", "Tb is calculated as trivalent, with its 4f electrons held in the core, so their moment and levels are left out. Its PAW file is pslibrary's, regenerated with an added f projector that was set by agreement with VASP.", "Holding 4f in the core leaves false steps in formation energy from one lanthanide to the next. The energy above the hull mostly cancels these steps. A frozen 4f shell overstates the lanthanides' contraction."], "values": {"formation_energy_eV_per_atom": -0.382, "energy_above_hull_meV_per_atom": 0, "band_gap_eV": 0.0, "states_at_fermi_level_per_eV_per_atom": 0.28, "unenhanced_sommerfeld_coefficient_mJ_per_K2_per_mol_of_atoms": 0.66, "density_g_per_cm3": 8.45, "volume_Å3_per_atom": 12.72, "magnetic_order_without_4f_moments": "none", "dimensions_of_bonding": 3, "is_polar": false, "nearest_neighbours_Å": {"C–C": 1.36, "Ni–C": 1.84, "Tb–C": 2.72}, "neighbours": {"Tb": "4 C at 2.72 Å, 10 Ni (4 at 2.91, 4 at 2.92 and 2 at 3.08 Å) and 1 Tb at 3.63 Å", "Ni1": "2 C at 1.91 Å (180° apart), 8 Ni at 2.65 Å and 4 Tb at 3.08 Å", "Ni2": "2 C at 1.84 and 1.87 Å (155° apart), 5 Ni (1 at 2.42, 2 at 2.61 and 2 at 2.65 Å) and 4 Tb (2 at 2.91 and 2 at 2.92 Å)", "C1": "6 Ni (4 at 1.84 and 2 at 1.91 Å) [CNi₆ octahedron]", "C2": "1 C at 1.36 Å, 2 Ni at 1.87 Å and 4 Tb at 2.72 Å"}, "lowest_mixture_of_other_formulas": [{"formula": "Tb4Ni13C4", "space_group": "Cmmm", "share_of_atoms": 0.7, "formation_energy_eV_per_atom": -0.354, "structure_is_from": "the Materials Project"}, {"formula": "TbNiC2", "space_group": "Amm2", "share_of_atoms": 0.267, "formation_energy_eV_per_atom": -0.451, "structure_is_from": "the Materials Project"}, {"formula": "C", "share_of_atoms": 0.033}], "energy_above_that_mixture_meV_per_atom": -14}, "structure": {"cell": {"a": 8.16, "c": 3.821}, "sites": [["Tb", "4g", 0.1574, 0.6574, 0], ["Ni", "2a", 0, 0, 0], ["Ni", "8j", 0.078, 0.212, 0.5], ["C", "2b", 0, 0, 0.5], ["C", "4h", 0.4409, 0.9409, 0.5]], "relaxed_in": "r²SCAN", "before_relaxation": {"source": "a calculated one from the Open Quantum Materials Database", "space_group": "P4/mbm", "cell": {"a": 8.237, "c": 3.836}, "sites": [["Tb", "4g", 0.1565, 0.6565, 0], ["Ni", "2a", 0, 0, 0], ["Ni", "8j", 0.0776, 0.2124, 0.5], ["C", "2b", 0, 0, 0.5], ["C", "4h", 0.4414, 0.9414, 0.5]]}}, "notes_on_the_results": {"notes": ["Through its 4 C, Tb shares a face with 1 Tb, and edges with 4 Tb. That count leaves out Ni.", "The formation energy is relative to hcp Tb (taken without spin, though weak 5d moments would lower that metal by about 20 meV per atom in r²SCAN with 4f frozen), ferromagnetic fcc Ni and graphite.", "The relaxed crystal is itself among the listed phases, one built by analogy with a form of Ce₂Ni₅C₃.", "No lower state came from starting with parallel or opposed spins.", "It has no gap, as the valence and conduction bands overlap, by at least 0.36 eV."]}, "run_times": {"relaxation_and_ground_state": ["The learned potential PET-OMat, first guess at the structure, which DFT may not use (20 atoms): 10 s on 4 vCPUs (AMD EPYC).", "Our DFT code, r²SCAN single point, 7 runs (20 atoms): from 16 s (126 k-points, light settings) to 33 s (126 k-points, spin-polarised, light settings) on 4 vCPUs (AMD EPYC), summing to 2.7 min.", "Our DFT code, r²SCAN single point, 5 runs: from 12 s (20 atoms, 350 k-points) to 40 s (40 atoms, 80 k-points, spin-polarised, light settings) on 16 vCPUs (AMD EPYC), summing to 1.8 min.", "Our DFT code, r²SCAN relaxation (20 atoms, 160 k-points, 5 steps): 23 s on 16 vCPUs (AMD EPYC).", "Our DFT code, r²SCAN single point with band energies, 2 runs (20 atoms, 180 k-points): 17 s (bands at 109 k-points) and 32 s (bands at 305 k-points) on 16 vCPUs (AMD EPYC).", "Our DFT code, r²SCAN single point with band energies (20 atoms, 180 k-points, bands at 13 k-points): 32 s on 4 vCPUs (AMD EPYC).", "Together these used 62 vCPU-minutes."]}}